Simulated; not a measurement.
{"subject": "Diffusion of one Cu adatom on one layer of pseudomorphic Zn on Cu(100)", "series": ["Adatoms on one layer of pseudomorphic Zn on Cu(100), in which the adatom changes", "Cu adatoms on Cu(100), with a pseudomorphic cap beneath them, in which the cap changes"], "substrate": "The cell has Cu₆₄Zn₁₆ and one adatom, in 10.07 × 10.07 Å at 90°, and is 22.6 Å high. It was cut from the fcc crystal (a = 3.561 Å in r²SCAN+rVV10), with close-packed rows along x, and its lowest 32 atoms are held. The added element's arrangement is a chosen model, begun on the sites that continue the metal's own stacking, and wasn't compared with others, such as mixed, clustered or misfitted ones. The clean slab was relaxed in each semilocal method, also from one random shake, which found nothing lower by over 0.02 eV. The lowest site's slab was also relaxed without its adatom. It ended under that clean slab, by 0.24 eV in r²SCAN+rVV10 (with atoms moved by up to 1.3 Å), 0.18 eV in PBEsol (with atoms moved by up to 1.3 Å) and 0.28 eV in RPBE (with atoms moved by up to 1.4 Å). So there adsorption energies count from that reconstructed layer, which this cell's size may select, and whose arrangement the site may or may not share. The clean surface's other values, the changes from it and the names of places are of the first structure. No other reconstruction was tried, whatever the real face does.", "method": {"r²SCAN+rVV10": "Plane-wave PAW in the DFT code, with a cutoff of 450 eV (the middle of a smooth one), 3 × 3 k-points centred on Γ, Gaussian smearing of 0.15 eV extrapolated to zero, and a dipole correction. Sites and saddles were run without spin, unless a test of each found a lower magnetic state. Each site and saddle is converged to 0.03 eV/Å on DFT's own forces, and each saddle's DFT curvature along its path is negative or nearly zero, unless a doubt says otherwise. Forces had an SCF tolerance of 1e-6 eV an atom, which is looser than the default. Each energy had the default, and the program's search for lower electronic states. Its search took in a site that another search had found, and that proved lower in this method.", "PBEsol": "Converged in the same way at its own lattice constant (+0.1%), with a cutoff of 420 eV. It had a search of its own, from r²SCAN+rVV10's paths. Its search took in a site that another search had found, and that proved lower in this method.", "RPBE": "Converged in the same way at its own lattice constant (+3.2%), with a cutoff of 420 eV. r²SCAN+rVV10's points didn't give its barriers, so it had a search of its own, from those paths.", "search": "The learned potential PET-MAD-S v1.6.0, corrected to this case's 54 r²SCAN+rVV10 points, proposed the structures. From 5 unlike places it found 4 sites and traced 59 paths between sites, and 6 exchanges with one surface atom, of which DFT followed the lowest if it came within about 0.6 eV of the hops. Every energy here is DFT's, but which sites a saddle joins, and the stability of each point in other directions, rest on that corrected potential.", "left_out": "The energies have no zero-point or thermal part, and no spin–orbit coupling. The cell is neutral, and the surface has no defects but those named."}, "known_errors": ["No measurement on a strained, capped, alloyed or partly covered metal was compared. Against 87 measured barriers on flat faces, mostly of metals, r²SCAN+rVV10's median error is 26% (0.08 eV), more often too high than too low, which misses our mark of 20%. Between cases that share an adatom or a substrate and differ by over 0.1 eV, it has the right order in 169 of 186 pairs, with a mean error of 47% of the mean difference. The measurements have errors too, and those of different laboratories sometimes differ severalfold. On the 67 that all three have, the median errors are 25% in r²SCAN+rVV10, 26% in PBEsol and 19% in RPBE.", "Against 26 measured adsorption energies of metal atoms, nearly all on metals, r²SCAN+rVV10's median error is 26% (0.53 eV; always guessing the measured median gives 15%), and it binds too strongly in 21. That misses our mark of 10%.", "A harder search from other starts, begun on another potential, was made for 24 random cases of this sort. It changed none of 31 barriers by over 0.03 eV, and 2 more had a value in only one of the searches. Rearranged structures are only met by chance, and it met one over 0.1 eV below the usual search's lowest in 1 of those cases. In one its lowest site was 1.6 eV (20%) higher.", "In 15 random cases on flat metals, two more layers with a finer k-mesh and more vacuum changed barriers by a mean of 0.01 eV (2% of their mean size) and at most 0.03 eV, and adsorption energies by a mean of 0.04 eV (1% or less of their mean size) and at most 0.14 eV. In 1 case the larger cell gave no barrier. In one more the two cells' lowest sites were unlike structures, 2.8 eV apart.", "In 11 random cases on flat metals, a wider cell changed barriers by a mean of 0.01 eV (3% of their mean size) and at most 0.07 eV, and adsorption energies by a mean of 0.04 eV (1% of their mean size) and at most 0.11 eV. In one more the two cells' lowest sites were unlike structures, 1.1 eV apart."], "meanings": "An adsorption energy is from the clean slab and the free atom, and is negative where the atom binds. A barrier for hopping is the highest saddle on the lowest route that was found from the adatom's lowest site to a copy of it, less that site's energy. A structure counts as rearranged, and not as a site, if an atom of the slab has left its place, or if the adatom lies over 2 Å below where it would touch the slab from above (by covalent radii). In an exchange the adatom takes a surface atom's place, and that atom becomes the adatom. Its barrier also counts from the lowest site.", "doubts": ["Some of these results are doubtful; see the notes after them."], "energies_eV": {"barrier for exchange with a surface atom": {"r²SCAN+rVV10": 0.567}, "adsorption energy": {"r²SCAN+rVV10": -3.304, "PBEsol": -3.273, "RPBE": -2.432}}, "not_found": ["The barrier for hopping in the easiest direction isn't given in RPBE, as RPBE's lowest route shares its saddle with a downhill exchange, so the atom may be trapped on the way. That route's top lies 0.39 eV above the site.", "The barrier for exchange with a surface atom isn't given in RPBE, as RPBE's lowest route slides a whole endless row of the surface, which only so small a cell allows. That route's top lies 0.39 eV above the site.", "The barrier for exchange with a surface atom isn't given in PBEsol, as its path slides an endless row of the surface, which only so small a cell allows.", "The barrier for hopping in the easiest direction isn't given in r²SCAN+rVV10 and PBEsol, as a structure that it uses has a whole endless row of the surface slid along, which only so small a cell allows.", "The energy after an exchange from the adatom's lowest site isn't given in r²SCAN+rVV10, as a structure that it uses has a whole endless row of the surface slid along, which only so small a cell allows.", "The adsorption energy in the rearranged structure isn't given in r²SCAN+rVV10, as a structure that it uses has a whole endless row of the surface slid along, which only so small a cell allows."], "agreement_between_methods": ["The adsorption energy spans 0.872 eV among these 3 methods, or 29% of their mean size.", "They agree on the sign of each energy that more than one of them gives."], "rates_per_second": {"about": "At 25, 100, 250 and 400 °C, for crossing one copy of that saddle from the site that its barrier counts from, by transition-state theory with no tunnelling or recrossing. The prefactors haven't been checked against measurements, and an error of 0.1 eV in a barrier changes a rate 49-fold at 25 °C and 5.6-fold at 400 °C.", "exchange with a surface atom": {"prefactor": "6.2e12, 7.8e12, 1.1e13, 1.4e13 (assumed to be kT/h, so these rates may be tenfold off or more)", "r²SCAN+rVV10": "1.6e3, 1.7e5, 3.8e7, 8.0e8"}}, "routes_in_r²SCAN+rVV10": {"barrier for exchange with a surface atom": "On the corrected potential the Zn atom that is pushed out ends 3.4 Å from where the adatom was."}, "sites_and_saddles_in_r²SCAN+rVV10": {"lowest site": {"nearest_neighbours_A": "1 Zn at 2.40, 1 Zn at 2.41, 2 Zn at 2.43", "height_over_the_clean_slab's_outermost_atom_A": 1.54, "most_displaced_atom_of_the_slab": "Zn, by 1.32 Å, with its neighbours 1 Zn at 2.51, 1 Zn at 2.53, 2 Cu at 2.60, 2 Zn at 2.65, 1 Zn at 2.66, 1 Zn at 2.68 Å", "adatom's_Hirshfeld_moment_muB": 0.0, "atoms_around_the_adatom_A": "Cu 0.00 0.00 0.00; Zn 1.28 -1.39 -1.49; Zn -1.28 -1.39 -1.49; Zn -1.28 1.41 -1.50; Zn 1.28 1.41 -1.50; Cu 0.00 -0.05 -3.39; Zn 0.00 3.73 -1.19; Cu -2.50 -0.04 -3.34; Cu 2.50 -0.04 -3.34"}, "saddle of the hop, whose barrier isn't given": {"energy_over_the_lowest_site_eV": 0.445, "nearest_neighbours_A": "1 Zn at 2.33, 2 Zn at 2.39", "height_over_the_clean_slab's_outermost_atom_A": 1.86, "most_displaced_atom_of_the_slab": "Zn, by 1.35 Å, with its neighbours 1 Cu at 2.39, 1 Zn at 2.50, 1 Cu at 2.56, 1 Zn at 2.58, 2 Zn at 2.64, 1 Cu at 2.64, 1 Zn at 2.71 Å", "adatom's_Bader_charge_e": -0.11, "adatom's_Hirshfeld_moment_muB": 0.0, "adatom's_rough_share_of_the_motion_along_the_path": 0.63, "atoms_around_the_adatom_A": "Cu 0.00 0.00 0.00; Zn -1.29 0.00 -1.93; Zn 1.36 -1.29 -1.48; Zn 1.36 1.29 -1.48; Zn -1.04 2.51 -1.81; Zn -1.04 -2.51 -1.81; Cu 0.02 1.25 -3.76; Cu 0.02 -1.25 -3.76; Zn 3.62 0.00 -1.87"}, "saddle of the exchange": {"energy_over_the_lowest_site_eV": 0.567, "nearest_neighbours_A": "2 Zn at 2.33, 1 Zn at 2.35, 1 Zn at 2.56, 1 Cu at 2.88", "height_over_the_clean_slab's_outermost_atom_A": 1.07, "most_displaced_atom_of_the_slab": "Zn, by 1.66 Å, with its neighbours 1 Cu at 2.33, 1 Zn at 2.43, 1 Zn at 2.47 Å", "adatom's_Bader_charge_e": -0.17, "adatom's_Hirshfeld_moment_muB": 0.0, "adatom's_rough_share_of_the_motion_along_the_path": 0.66, "atoms_around_the_adatom_A": "Cu 0.00 0.00 0.00; Zn -0.82 1.86 -1.14; Zn -1.32 -1.90 0.20; Zn 1.76 -1.14 -1.05; Zn 1.73 1.61 -0.99; Cu 0.48 0.23 -2.83; Zn -3.19 -0.87 -1.06; Cu -1.99 0.31 -2.89; Cu 0.51 -2.31 -2.88; Zn -3.30 1.74 -1.07; Zn -0.67 -3.84 -1.12; Zn 0.55 4.00 -0.72; Cu 0.52 2.76 -3.03; Cu -1.96 -2.24 -2.88; Cu 3.01 0.27 -2.87"}, "end of the exchange": {"energy_over_the_lowest_site_eV": 0.071, "nearest_neighbours_A": "1 Zn at 2.41, 1 Zn at 2.44, 1 Zn at 2.45, 2 Cu at 2.53, 1 Cu at 2.54, 2 Zn at 2.55, 1 Cu at 2.55", "height_over_the_clean_slab's_outermost_atom_A": -0.06, "most_displaced_atom_of_the_slab": "Zn, by 2.36 Å, with its neighbours 1 Cu at 2.41, 1 Zn at 2.53, 1 Zn at 2.54, 1 Zn at 2.59 Å", "place": "in the place of the atom that it pushed out", "adatom's_Bader_charge_e": -0.17, "adatom's_Hirshfeld_moment_muB": 0.0, "atoms_around_the_adatom_A": "Cu 0.00 0.00 0.00; Zn -1.14 1.15 1.79; Zn 0.02 -2.44 0.06; Zn 2.45 -0.01 0.06; Cu -1.27 -1.24 -1.81; Cu 1.24 1.27 -1.81; Cu 1.25 -1.25 -1.83; Zn -2.55 -0.06 0.06; Cu -1.26 1.27 -1.82; Zn 0.06 2.55 0.06; Zn 2.53 -2.52 0.07; Zn -2.52 2.53 0.09; Zn -2.51 -2.55 0.06; Zn 2.56 2.51 0.06; Cu -0.01 0.01 -3.61"}, "other site 1": {"energy_over_the_lowest_site_eV": 0.315, "place": "a fourfold hollow", "nearest_neighbours_A": "3 Zn at 2.41, 1 Zn at 2.42", "height_over_the_clean_slab's_outermost_atom_A": 1.61, "most_displaced_atom_of_the_slab": "Zn, by 0.06 Å", "adatom's_Bader_charge_e": -0.13, "adatom's_Hirshfeld_moment_muB": 0.0, "atoms_around_the_adatom_A": "Cu 0.00 0.00 0.00; Zn -1.29 -1.29 -1.58; Zn 1.29 1.29 -1.58; Zn -1.29 1.29 -1.58; Zn 1.29 -1.29 -1.58; Cu 0.00 0.00 -3.51"}, "other site 2": {"energy_over_the_lowest_site_eV": 0.393, "nearest_neighbours_A": "2 Zn at 2.33, 2 Zn at 2.56", "height_over_the_clean_slab's_outermost_atom_A": 1.75, "most_displaced_atom_of_the_slab": "Zn, by 1.10 Å, with its neighbours 1 Zn at 2.55, 1 Cu at 2.56, 1 Zn at 2.58, 1 Cu at 2.63, 1 Cu at 2.66, 1 Zn at 2.69, 1 Zn at 2.74, 1 Zn at 2.78, 1 Zn at 2.84 Å", "adatom's_Bader_charge_e": -0.12, "adatom's_Hirshfeld_moment_muB": 0.0, "atoms_around_the_adatom_A": "Cu 0.00 0.00 0.00; Zn 1.61 -0.78 -1.49; Zn -1.23 0.81 -1.81; Zn -0.91 -1.74 -1.64; Zn 1.28 1.78 -1.31; Cu 0.14 -0.45 -3.64; Zn 1.40 -3.24 -1.39; Zn -1.01 3.30 -1.73; Zn 3.71 0.71 -1.75; Cu 0.09 2.05 -3.65"}}, "in_the_other_searches": {"PBEsol": {"lowest site": {"nearest_neighbours_A": "2 Zn at 2.40, 2 Zn at 2.42", "size_of_the_adatom's_moment_muB": 0.0}, "saddle of the easiest hop": {"nearest_neighbours_A": "1 Zn at 2.33, 2 Zn at 2.39", "size_of_the_adatom's_moment_muB": 0.0}}, "RPBE": {"lowest site": {"nearest_neighbours_A": "2 Zn at 2.48, 2 Zn at 2.51", "size_of_the_adatom's_moment_muB": 0.0}, "saddle of the easiest hop": {"nearest_neighbours_A": "2 Zn at 2.45, 2 Zn at 2.53", "size_of_the_adatom's_moment_muB": 0.0}}}, "clean_surface": {"work_function_eV": {"r²SCAN+rVV10": 4.53, "PBEsol": 4.48, "RPBE": 4.19}, "top_layer's_d_band_centre_from_the_Fermi_level_eV": {"r²SCAN+rVV10": {"Zn": -7.67}}}, "free_atom": {"moment_muB": {"r²SCAN+rVV10": 1.0, "PBEsol": 1.0, "RPBE": 1.0}}, "notes_on_the_results": {"doubts": ["At the saddle of the exchange an atom far from the adatom has moved by 1.3 Å, so its energy probably depends on the cell's size."]}, "run_times": ["r²SCAN+rVV10 relaxation of a bulk metal in the DFT code (1 atoms): 8 s on 8 vCPUs (AMD EPYC).", "r²SCAN+rVV10 relaxation of a clean slab (80 atoms): 408 s on 16 vCPUs (AMD EPYC).", "search for sites and paths on the learned potential PET-MAD-S v1.6.0 (81 atoms): 521 s on 8 vCPUs (AMD EPYC).", "r²SCAN+rVV10 single points that steer the search in the DFT code, 6 runs (81 atoms): 38 to 242 s each on 16 vCPUs (AMD EPYC).", "search for sites and paths on the learned potential PET-MAD-S v1.6.0, corrected to the DFT points so far, 14 runs (81 atoms): 434 to 3,530 s each on 8 vCPUs (AMD EPYC, Intel Xeon).", "r²SCAN+rVV10 points that settle a minimum, and its search for lower states, in the DFT code, 4 runs (81 atoms): 383 to 416 s each on 16 vCPUs (AMD EPYC).", "r²SCAN+rVV10 points that settle a saddle, and its search for lower states, in the DFT code, 4 runs (81 atoms): 410 to 559 s each on 16 vCPUs (AMD EPYC).", "r²SCAN+rVV10 single point of a clean slab, with the search for lower states, in the DFT code (80 atoms): 355 s on 16 vCPUs (AMD EPYC).", "r²SCAN+rVV10 states of a free atom in the DFT code (1 atoms): 31 s on 8 vCPUs (AMD EPYC).", "r²SCAN+rVV10 single points for the adatom's vibrations in the DFT code, 2 runs (81 atoms): 283 to 342 s each on 16 vCPUs (AMD EPYC).", "PBEsol relaxation of a bulk metal in the DFT code (1 atoms): 7 s on 8 vCPUs (AMD EPYC).", "PBEsol relaxation of a clean slab, 2 runs (80 atoms): 11 to 206 s each on 16 vCPUs (AMD EPYC).", "PBEsol single point of a clean slab, with the search for lower states, in the DFT code (80 atoms): 316 s on 16 vCPUs (AMD EPYC).", "PBEsol states of a free atom in the DFT code (1 atoms): 11 s on 8 vCPUs (AMD EPYC).", "PBEsol points that settle a minimum, and its search for lower states, in the DFT code, 2 runs (81 atoms): 289 to 310 s each on 16 vCPUs (AMD EPYC).", "PBEsol points that settle a saddle, and its search for lower states, in the DFT code, 3 runs (81 atoms): 320 to 384 s each on 16 vCPUs (AMD EPYC).", "RPBE relaxation of a bulk metal in the DFT code (1 atoms): 6 s on 8 vCPUs (AMD EPYC).", "RPBE relaxation of a clean slab, 2 runs (80 atoms): 18 to 204 s each on 16 vCPUs (AMD EPYC).", "RPBE single point of a clean slab, with the search for lower states, in the DFT code (80 atoms): 328 s on 16 vCPUs (AMD EPYC).", "RPBE states of a free atom in the DFT code (1 atoms): 11 s on 8 vCPUs (AMD EPYC).", "RPBE points that settle a minimum, and its search for lower states, in the DFT code, 8 runs (81 atoms): 292 to 392 s each on 16 vCPUs (AMD EPYC).", "RPBE points that settle a saddle, and its search for lower states, in the DFT code, 10 runs (81 atoms): 334 to 474 s each on 16 vCPUs (AMD EPYC).", "RPBE single points that steer the search in the DFT code, 10 runs (81 atoms): 61 to 211 s each on 16 vCPUs (AMD EPYC).", "search for sites and paths on the learned potential PET-MAD-S v1.6.0, corrected to the DFT points so far, 31 runs (81 atoms): 825 to 3,906 s each on 16 vCPUs (AMD EPYC, Intel Xeon).", "RPBE single points that steer the search in the DFT code, 13 runs (81 atoms): 9 to 28 s each on one H100.", "RPBE points that settle a minimum, and its search for lower states, in the DFT code, 8 runs (81 atoms): 32 to 46 s each on one H100.", "RPBE points that settle a saddle, and its search for lower states, in the DFT code, 14 runs (81 atoms): 33 to 97 s each on one H100.", "r²SCAN+rVV10 points that settle a minimum, and its search for lower states, in the DFT code, 2 runs (81 atoms): 40 to 56 s each on one H100.", "PBEsol points that settle a minimum, and its search for lower states, in the DFT code, 5 runs (81 atoms): 25 to 39 s each on one H100.", "r²SCAN+rVV10 single points that steer the search in the DFT code, 4 runs (81 atoms): 12 to 19 s each on one H100.", "r²SCAN+rVV10 points that settle a saddle, and its search for lower states, in the DFT code, 3 runs (81 atoms): 38 to 53 s each on one H100.", "r²SCAN+rVV10 single points for the adatom's vibrations in the DFT code (81 atoms): 42 s on one H100.", "PBEsol points that settle a saddle, and its search for lower states, in the DFT code, 4 runs (81 atoms): 33 to 47 s each on one H100.", "PBEsol single points that steer the search in the DFT code, 5 runs (81 atoms): 8 to 17 s each on one H100.", "r²SCAN+rVV10 relaxation of a clean slab (80 atoms): 13 s on one H100.", "r²SCAN+rVV10 single point of a clean slab, with the search for lower states, in the DFT code (80 atoms): 27 s on one H100.", "PBEsol relaxation of a clean slab (80 atoms): 13 s on one H100.", "PBEsol single point of a clean slab, with the search for lower states, in the DFT code (80 atoms): 20 s on one H100.", "RPBE relaxation of a clean slab (80 atoms): 11 s on one H100.", "RPBE single point of a clean slab, with the search for lower states, in the DFT code (80 atoms): 22 s on one H100."]}